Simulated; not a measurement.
{"formula": "TlY(SO4)2", "space_group": "P-3m1", "property": "lattice thermal conductivity", "of": {"temperature_K": 300}, "method": {"name": "harmonic phonons by finite displacements in r²SCAN", "program": "Our DFT code for the forces and phonopy 4.13 for the interpolation, with our own scripts for the force constants and sums", "known_error": "In our tests of r²SCAN, 11 of 136 crystals with a measured structure had an imaginary mode, and in 7 crystals whose lowest mode was at 20i to 73i cm⁻¹, VASP's lay within 9 cm⁻¹ of it."}, "notes": ["The vibrations are calculated without spin–orbit coupling, which can shift them with such heavy atoms.", "The remaining notes are on the crystal's structure and ground state.", "The gap in r²SCAN is typically 20 to 30% too narrow, by our tests.", "With spin–orbit coupling a gap in r²SCAN is usually too narrow, so it needn't be nearer the real one than the gap without."], "caution": "Some of these results are doubtful; see the notes after them.", "values": {"conductivity_W_per_m_K": null}, "structure": {"cell": {"a": 5.437, "c": 8.027}, "sites": [["Tl", "1a", 0, 0, 0], ["Y", "1b", 0, 0, 0.5], ["S", "2d", "1/3", "2/3", 0.2627], ["O", "2d", "1/3", "2/3", 0.0826], ["O", "6i", 0.186, 0.814, 0.3293]], "relaxed_in": "r²SCAN", "starting_structure": "a calculated one, made by putting other elements into a structure from the Materials Project or the Crystallography Open Database and relaxing it with the learned potential PET-OMat"}, "ground_state": {"method": "r²SCAN", "program": "our DFT code", "energy_above_hull_meV_per_atom": 23, "magnetic_order": "none"}, "notes_on_the_results": {"notes": ["No conductivity was calculated, since the Boltzmann equation needs every phonon to be real.", "There are imaginary modes at 4 of the 4 wavevectors that were calculated. The lowest calculated mode is 57i cm⁻¹ at Γ. It has 100% of its kinetic energy on O, and moves the atoms mostly perpendicular to c. O moves furthest. So the crystal would distort at 0 K, unless zero-point motion prevents it. Heat can make such a structure stable, which harmonic phonons can't show.", "The remaining notes are on the crystal's structure and ground state.", "The crystal lies 23 meV per atom above another structure of this formula, one built by analogy with a form of TlBiS₂O₈, in space group C2/c."]}, "run_times": {"this_property": ["Our DFT code, r²SCAN single point, 13 runs (12 atoms, 72 k-points): 21 to 34 s each on 4 vCPUs (Intel Xeon), summing to 6.8 min.", "Our DFT code, r²SCAN single point, 29 runs (24 atoms, 36 k-points): 6 to 19 s each on 16 vCPUs, summing to 5.7 min.", "Our DFT code, r²SCAN DFPT permittivity and Born charges with their ground state (12 atoms, 75 k-points, further k-points of its own for the field's response): 11 s on 16 vCPUs (Intel Xeon).", "phonopy, phonon spectrum and thermal properties from given force constants (12 atoms): 8 s on 4 vCPUs (Intel Xeon).", "phonopy, phonon density of states from given force constants (12 atoms): 3 s on 4 vCPUs (Intel Xeon).", "Together these used 2.0 vCPU-hours."]}}